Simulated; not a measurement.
{"formula": "LiIn2GaI4", "space_group": "P2/m", "property": "spin–orbit splittings at the band edges", "method": {"name": "r²SCAN with spin–orbit coupling", "program": "dft", "known_error": "In our tests on 11 semiconductors with no atom heavier than tellurium, r²SCAN's split-off energies were typically 5% under the measured ones (in Carrier and Wei, arXiv:cond-mat/0403409), while its gaps are usually too narrow, and its spin splittings have had only one test against measurement (Sakano et al., arXiv:1205.3005)."}, "notes": ["The bands, and so the gap, were made self-consistent with spin–orbit coupling, with no atom moved.", "The crystal has an inversion, which with time reversal keeps every level twofold, so no band's spins are split.", "Coordinates of k are in the reciprocal axes of the conventional cell."], "caution": "The crystal's structure or ground state is in some doubt; see the notes after the results.", "values": {"r²SCAN_gap_without_the_coupling_eV": 1.13, "r²SCAN_gap_with_the_coupling_eV": 1.07, "valence_top_at": "Γ", "conduction_bottom_at": "zone-boundary point k = (0.5, 0.5, −0.5)", "valence_spin_splitting_meV": 0, "valence_spin_splitting_coefficient_α_eV_Å": 0, "conduction_spin_splitting_meV": 0, "conduction_spin_splitting_coefficient_α_eV_Å": 0}, "structure": {"cell": {"a": 7.95, "b": 4.548, "c": 8.277, "beta": 108.28}, "sites": [["Li", "1a", 0, 0, 0], ["In", "1f", 0, 0.5, 0.5], ["In", "1g", 0.5, 0, 0.5], ["Ga", "1e", 0.5, 0.5, 0], ["I", "2m", 0.2463, 0, 0.7765], ["I", "2n", 0.2272, 0.5, 0.2162]], "relaxed_in": "r²SCAN+rVV10", "starting_structure": "a calculated one from the Alexandria database"}, "ground_state": {"method": "r²SCAN+rVV10", "program": "dft", "energy_above_hull_meV_per_atom": 87, "magnetic_order": "none"}, "notes_on_the_results": {"notes": ["Without the coupling, neither edge is a threefold level that lies clear of the other bands, so no split-off energy is given.", "The remaining notes are on the crystal's structure and ground state.", "At its size, the gap in r²SCAN+rVV10 is typically 20 to 40% too narrow, by our tests, and can be under half the real one."]}, "run_times": {"this_property": ["r²SCAN single point, 2 runs (8 atoms): 12 s (32 k-points) and 26 s (140 k-points) on 4 vCPUs (Intel Xeon).", "r²SCAN single point with band energies (8 atoms, 32 k-points, bands at 96 k-points): 12 s on 16 vCPUs (Intel Xeon).", "r²SCAN single point with band energies (8 atoms, 32 k-points, bands at 22 k-points): 16 s on 4 vCPUs (Intel Xeon).", "r²SCAN+SOC single point with band energies (8 atoms, 32 k-points, with a search for the band edges over many further k-points): 14 s on 16 vCPUs (Intel Xeon).", "Together these used 11 vCPU-minutes."]}}